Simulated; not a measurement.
{"formula": "Rb2(AsF6)F2", "space_group": "C2/m", "property": "effective masses", "method": {"name": "r²SCAN without spin–orbit coupling or phonons, as the bare bands' conductivity masses, averaged over each edge's carriers at 300 K", "program": "The DFT code and BoltzTraP2 26.3.1"}, "notes": ["A carrier's mass is the harmonic mean over directions.", "The distance to the next band is the least at one k-point, among the states within 0.1 eV of the edge.", "A density-of-states mass is that of one band with both spins which would hold as many carriers.", "The moments are held in their order, which a real crystal may have lost at 300 K. Another order, even of nearly the same energy, can halve or double a heavy mass.", "Values are capped at 50 mₑ. A heavier mass is only rough, and the interpolation's noise can make it far too light.", "Coordinates of k are in the reciprocal axes of the conventional cell.", "The remaining notes are on the crystal's structure and ground state.", "Where the moments lie on non-metals, the gap in r²SCAN can be far narrower than a hybrid functional's.", "r²SCAN can choose the wrong magnetic order, or give one to a crystal that really has none."], "caution": "Some of these results are doubtful; see the notes after them.", "values": {"electron_mass_mₑ": "over 50", "electron_masses_by_direction_mₑ": {"at 31° from [101]": "over 50", "along b": "over 50", "at 13° from [10−1]": "over 50"}, "electron_density_of_states_mass_mₑ": 28, "effective_density_of_conduction_states_at_300_K_per_cm3": 3.8e+21, "conduction_bottom_at": "zone-boundary point k = (0, 0, 0.5)", "distance_to_the_next_conduction_band_of_its_spin_eV": 2.88, "distance_to_the_conduction_bottom_of_the_other_spin_eV": 2.89, "hole_mass_mₑ": "over 50", "hole_masses_by_direction_mₑ": {"along c": "over 50", "along b": "over 50", "normal to the bc plane": "over 50"}, "hole_density_of_states_mass_mₑ": 24, "effective_density_of_valence_states_at_300_K_per_cm3": 2.9e+21, "valence_top_at": "zone-boundary point k = (1, 0, 0)", "distance_to_the_next_valence_band_of_its_spin_eV": 0.23, "distance_to_the_valence_top_of_the_other_spin_eV": 0.48}, "structure": {"cell": {"a": 11.255, "b": 8.091, "c": 5.067, "beta": 113.43}, "sites": [["Rb", "4i", 0.3248, 0, 0.7049], ["As", "2a", 0, 0, 0], ["F", "4i", 0.0937, 0, 0.8002], ["F", "4i", 0.4315, 0, 0.3036], ["F", "8j", 0.1001, 0.1521, 0.2235]], "relaxed_in": "r²SCAN", "starting_structure": "a calculated one from the Alexandria database"}, "ground_state": {"method": "r²SCAN", "program": "dft", "energy_above_hull_meV_per_atom": 44, "magnetic_order": "ferromagnetic", "kind_of_order_is_decided_in_this_method": false}, "notes_on_the_results": {"notes": ["The conduction band comes within 0.02 eV of its bottom at the zone-boundary point k = (1, 0, 0) too.", "Electrons, whose edge lies at the zone-boundary point k = (0, 0, 0.5): 880 mₑ at 31° from [101], 2600 along b and 4800 at 13° from [10−1], with a harmonic mean of 1700. Their band comes within 0.02 eV of that edge at the zone-boundary point k = (1, 0, 0), where the gap counts as direct. Their density-of-states mass, that of one band with both spins which would hold as many carriers as all their valleys do, is 28.5 mₑ. At the edge's own wavevector, the next band of its spin lies 3.52 eV higher. Among the states within 0.1 eV of the edge, that vertical distance falls to about 2.88 eV. The other spin's edge lies about 2.89 eV higher.", "Holes, whose edge lies at the zone-boundary point k = (1, 0, 0): 97 mₑ along c, 2600 along b and 7200 normal to the bc plane, with a harmonic mean of 280. Their density-of-states mass, that of one band with both spins which would hold as many carriers as all their valleys do, is 24.0 mₑ. At the edge's own wavevector, the next band of its spin lies 0.23 eV lower. Among the states within 0.1 eV of the edge, that vertical distance is no smaller. The other spin's edge lies about 0.48 eV lower.", "The gap of these bands, 2.42 eV, is well under HSE06's, 4.39, so their edges may be other states than the real ones, or have other shapes.", "The remaining notes are on the crystal's structure and ground state.", "The magnetic order is undecided, since the lowest states are too close to rank with confidence."], "on_the_method": {"known_error": "We have no test on magnets or on bands as narrow as its electrons' and holes', whose masses depend strongly on the functional, and whose real carriers often hop as small polarons."}}, "run_times": {"this_property": ["r²SCAN single point with band energies, 5 runs (11 atoms, 256 k-points, spin-polarised): from 6 s (bands at 2 k-points) to 17 s (bands at 320 k-points) on 16 vCPUs, summing to 57 s.", "BoltzTraP2, band interpolation and Boltzmann transport (11 atoms, 5 bands, 78 irreducible k-points): 5 s on 4 vCPUs (Intel Xeon).", "Together these used 16 vCPU-minutes."]}}